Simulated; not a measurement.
{"formula": "La2SbO5F", "space_group": "P2_1/c", "property": "spin–orbit splittings at the band edges", "method": {"name": "r²SCAN with spin–orbit coupling", "program": "dft", "known_error": "In our tests on 11 semiconductors with no atom heavier than tellurium, r²SCAN's split-off energies were typically 5% under the measured ones (in Carrier and Wei, arXiv:cond-mat/0403409), while its gaps are usually too narrow, and its spin splittings have had only one test against measurement (Sakano et al., arXiv:1205.3005)."}, "notes": ["The bands, and so the gap, were made self-consistent with spin–orbit coupling, with no atom moved.", "The crystal has an inversion, which with time reversal keeps every level twofold, so no band's spins are split.", "Coordinates of k are in the reciprocal axes of the conventional cell.", "The remaining notes are on the crystal's structure and ground state.", "The gap in r²SCAN is typically 20 to 30% too narrow, by our tests."], "structure": {"cell": {"a": 7.101, "b": 6.702, "c": 12.071, "beta": 122.01}, "sites": [["La", "4e", 0.0298, 0.2167, 0.411], ["La", "4e", 0.4098, 0.088, 0.286], ["Sb", "4e", 0.2902, 0.6454, 0.4289], ["O", "4e", 0.0103, 0.0696, 0.2103], ["O", "4e", 0.2322, 0.5528, 0.5642], ["O", "4e", 0.272, 0.5819, 0.9769], ["O", "4e", 0.3496, 0.7316, 0.2935], ["O", "4e", 0.378, 0.1487, 0.9278], ["F", "4e", 0.2219, 0.1164, 0.6441]], "relaxed_in": "r²SCAN", "starting_structure": "a guess, made by putting other elements into another crystal's structure, and relaxing or resizing it with learned potentials"}, "values": {"r²SCAN_gap_without_the_coupling_eV": 4.56, "r²SCAN_gap_with_the_coupling_eV": 4.57, "valence_top_at": "zone-boundary point k = (0, 0.5, 0)", "conduction_bottom_at": "Γ", "valence_spin_splitting_meV": 0, "valence_spin_splitting_coefficient_α_eV_Å": 0, "conduction_spin_splitting_meV": 0, "conduction_spin_splitting_coefficient_α_eV_Å": 0}, "ground_state": {"method": "r²SCAN", "program": "dft", "energy_above_hull_meV_per_atom": 0, "magnetic_order": "none"}, "notes_on_the_results": {"notes": ["Without the coupling, neither edge is a threefold level that lies clear of the other bands, so no split-off energy is given."]}, "run_times": {"this_property": ["r²SCAN+SOC single point with band energies (36 atoms, 24 k-points, with a search for the band edges over many further k-points): 46 s on 16 vCPUs (Intel Xeon)."]}}